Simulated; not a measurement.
{"property": "XPS core-level shifts at a defect", "host": "α-quartz SiO₂", "formula": "SiO2", "space_group": "P3_221", "defect": "Ge on a site of Si next to an interstitial Cu", "symbol": "Ge_Si–Cu_i(+1)", "charge": 1, "series": ["Core-level shifts of Ge in α-quartz SiO₂", "Core-level shifts of Cu in α-quartz SiO₂", "Core-level shifts of the host's atoms around a guest on a site of Si next to an interstitial Cu in α-quartz SiO₂"], "method": "Every value is calculated by DFT, and not measured, in the plane-wave PAW program VASP 6.6.1. The cell has 144 sites, on a lattice from r²SCAN in our DFT code, with one mean-value k-point, a cutoff of 410 eV, a finer grid for the density than usual and the PAW files Cu, Ge_d_GW, O and Si_GW. The start is the lowest state of this charge in an earlier search of many sites, shapes and spins, in r²SCAN and HSE06. Its relaxation is in the meta-GGA r²SCAN, as a closed shell. That state's bonds, charges and core levels are used to choose at most three atoms, within 5.5 Å of the defect. On that structure, r²SCAN, the screened hybrid HSE06 and the GGA PBEsol give each one's binding energy as the difference of two total energies (ΔSCF), without and with a whole core hole. Its electron leaves the cell, the valence electrons relax, and the atoms and the other core electrons are held. The hole has no spin, and there is no spin–orbit coupling. Such an energy holds a constant of the PAW file, so only its shift is given, from a reference in the same supercell. Our own code aligns each cell with the perfect one by its far atoms' core levels, and takes out the potential of a charged defect's images, as Kumagai and Oba's point charges (Phys. Rev. B 89, 195205) in the crystal's calculated static permittivity. Bader charges are from critic2, with the smooth valence density summed in the whole density's basins, so they can differ from all-electron ones. The warm-ups start from neutral atoms' density, which in a charged cell draws a harmless warning from VASP's mixer (BRMIX).", "definitions": "A positive shift is to a higher binding energy. It's that between two peaks of one sample, with one Fermi level, in the limit of few defects. A defect that moves the Fermi level also moves all the peaks together, which isn't counted. A charged defect's own potential is counted, with no screening by free carriers or by a nearby defect of the other sign. The initial-state part is from the Kohn–Sham core level in the ground state, and the screening part is the rest, which is negative where the electrons screen the hole better than at the reference. The final state is the one that an SCF with a closed shell reached, and there are no satellites, widths or intensities. Few atoms lie beside a dilute defect, so a shift doesn't show that its peak could be seen. A small v is a vacancy.", "lab_check": "This method missed its lab check, whose mark was a mean miss of 25%. On 36 shifts of a host's atom with one or two known bonds changed, r²SCAN's mean miss was 0.63 eV, or 56% of the measured shifts' mean size (59% in HSE06 and 52% in PBEsol). Of the 34 that were measured at 0.3 eV or more, it gave 33 the right sign and 1 almost no shift, but it gave the smaller shift of Si–H in silicon the wrong sign. All are lines of O, C, Si, Ge or As, so no metal's line was checked, and none was measured at a lone defect in a bulk crystal. They are of the same bond at a surface, at an interface or in a film, where its strain, screening and charge differ. Our shift was too large in 13 of the 14 where our defect was charged (mostly O–H), and too small in 15 of the 22 where it was neutral. On 6 shifts between two forms of a guest, mostly in heavily doped or implanted samples, r²SCAN's mean miss was 2.55 eV (89%), with every sign right. Most of that miss is from two shifts in SiO₂ between forms of opposite charge, which it made about 2.5 times too large.", "known_error": "In our tests in r²SCAN, a cell about twice as large moved 35 shifts at 16 charged defects by a mean 0.02 eV (1.5% of their mean size) and at most 0.08, and 12 shifts at 6 neutral ones by a mean 0.04 eV (6%) and at most 0.15, at a deep defect in silicon. A cutoff of 600 eV with harder PAW files for the light elements moved 20 shifts by a mean 0.01 eV (0.7%). Like atoms' core levels in the perfect cells differ by up to 0.04 eV, and mostly by under 0.01, so a shift of under 0.1 eV means little. Searching 61 defects again, with three times the random moves, found a lower state at 7 of their 183 stable charges (4%).", "lines": [{"line": "Ge 2p", "atom": "Ge1", "which": "the defect's own Ge", "neighbours_in_r²SCAN": "4 O at 1.71 to 1.79 Å", "Bader_charge_in_r²SCAN_e": 2.57, "against": "the line of Ge_Si(0) in the same crystal", "shift_eV": {"r²SCAN": 1.18, "HSE06": 1.22, "PBEsol": 1.15}, "agreement_between_methods": "The three methods agree on the sign. They span 0.07 eV, or 6% of their mean size.", "parts_in_r²SCAN_eV": {"initial_state": 1.27, "screening": -0.09}, "alignment_and_images_included_in_r²SCAN_eV": 0.8, "reference_sites_in_r²SCAN": [{"neighbours": "4 O at 1.73 to 1.74 Å", "Bader_charge_e": 2.58}]}, {"line": "Cu 2p", "atom": "Cu2", "which": "the defect's own Cu", "neighbours_in_r²SCAN": "2 O at 1.92 Å", "Bader_charge_in_r²SCAN_e": 0.72, "against": "the line of Cu_i(+1) in the same crystal", "shift_eV": {"r²SCAN": -0.12, "HSE06": -0.12, "PBEsol": -0.12}, "agreement_between_methods": "The three methods agree on the sign. They span 0.00 eV, or 0% of their mean size.", "parts_in_r²SCAN_eV": {"initial_state": -0.09, "screening": -0.03}, "alignment_and_images_included_in_r²SCAN_eV": -0.03, "reference_sites_in_r²SCAN": [{"neighbours": "2 O at 1.91 to 1.92 Å", "Bader_charge_e": 0.72}]}, {"line": "O 1s", "atom": "O6", "which": "the O whose bonds the defect changes most, or one of several such, which is on or near a site of its own, 1.8 Å from the nearest part of the defect", "neighbours_in_r²SCAN": "1 Si at 1.66 Å, 1 Ge at 1.79 Å and 1 Cu at 1.92 Å", "Bader_charge_in_r²SCAN_e": -1.44, "against": "the line of O in the perfect crystal", "shift_eV": {"r²SCAN": 1.52, "HSE06": 1.53, "PBEsol": 1.55}, "agreement_between_methods": "The three methods agree on the sign. They span 0.03 eV, or 2% of their mean size.", "parts_in_r²SCAN_eV": {"initial_state": 2.15, "screening": -0.63}, "alignment_and_images_included_in_r²SCAN_eV": 0.78, "reference_sites_in_r²SCAN": [{"neighbours": "2 Si at 1.61 to 1.62 Å", "Bader_charge_e": -1.63}]}], "structure_in_r²SCAN": {"shape": "One Ge lies on a 4-fold site of Si, with 4 O at 1.71 to 1.79 Å. One Cu lies between the sites, with 2 O at 1.92 Å. Those two atoms are 2.84 Å apart.", "largest_force_eV_per_Å": 0.03, "triplet_above_the_closed_shell_at_this_structure_and_k_point_eV": 4.07, "nearest_and_most_shifted_atoms": {"columns": "atom, x, y and z (Å from the defect's middle), Bader charge (e), and initial-state shift (eV; Cu 2p, Ge 2p, O 1s and Si 2p) from its own site in the perfect crystal, or for one of the defect's own atoms from its reference", "rows": ["Ge1 0.570 1.241 -0.386 +2.57 +1.27", "Cu2 -0.570 -1.241 0.386 +0.72 -0.09", "O3 -0.034 2.714 -1.013 -1.43 +1.25", "O4 2.113 1.455 0.329 -1.44 +1.23", "O5 0.508 -0.070 -1.547 -1.46 +1.47", "O6 -0.551 0.615 0.867 -1.44 +2.15", "O7 -0.611 -3.156 0.315 -1.58 +2.07", "O8 -2.543 -1.978 -0.960 -1.63 +1.20", "O9 -2.495 -0.590 2.085 -1.63 +1.06", "O10 0.488 -2.404 2.575 -1.63 +1.13", "Si11 -2.106 -3.419 -0.362 +3.25 +1.18", "Si12 -2.061 0.860 1.515 +3.25 +1.12", "Si13 0.472 -3.617 1.498 +3.26 +1.22", "Si14 -1.081 3.123 -2.198 +3.25 +0.71", "Si15 2.994 0.769 1.519 +3.25 +0.77", "Si16 1.481 -1.239 -2.156 +3.25 +0.91"]}, "references": {"Cu_i(+1)": "One Cu lies between the sites, with 2 O at 1.91 to 1.92 Å.", "Ge_Si(0)": "One Ge lies on a 4-fold site of Si, with 4 O at 1.73 to 1.74 Å."}, "primitive_cell_Å": ["4.9192 0.0000 0.0000", "-2.4596 4.2602 0.0000", "0.0000 0.0000 5.4160"], "supercell_matrix": [[-2, 1, 0], [-2, -3, 0], [2, 1, 2]], "nearest_image_Å": 13}, "run_times": ["r²SCAN relaxation in VASP, with core levels and a triplet's single point, 3 runs (144 to 145 atoms): 830 to 1,858 s each on 16 vCPUs (AMD EPYC, Intel Xeon).", "r²SCAN relaxation of the perfect cell in VASP, with core levels (144 atoms): 308 s on 16 vCPUs (AMD EPYC).", "r²SCAN single point in VASP, and its Bader charges in critic2, 4 runs (144 to 145 atoms): 322 to 446 s each on 16 vCPUs (AMD EPYC).", "r²SCAN single points without a core hole and with each, in VASP, from a semilocal warm-up, 4 runs (144 to 145 atoms): 367 to 873 s each on 16 vCPUs (AMD EPYC).", "HSE06 single point without a core hole, in VASP, from a semilocal warm-up, 4 runs (144 to 145 atoms): 564 to 724 s each on 16 vCPUs (AMD EPYC, Intel Xeon).", "HSE06 single point with a core hole, in VASP, from a semilocal warm-up, 6 runs (144 to 145 atoms): 628 to 984 s each on 16 vCPUs (AMD EPYC).", "PBEsol single points without a core hole and with each, in VASP, from a semilocal warm-up, 4 runs (144 to 145 atoms): 124 to 370 s each on 16 vCPUs (AMD EPYC, Intel Xeon).", "PBEsol single point without a core hole, in VASP, from a semilocal warm-up (144 atoms): 79 s on 16 vCPUs (Intel Xeon)."]}